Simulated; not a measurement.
{"formula": "RbHgAuS2", "space_group": "P2/c", "property": "effective masses", "method": {"name": "r²SCAN+rVV10 without spin–orbit coupling or phonons, as the bare bands' conductivity masses, averaged over each edge's carriers at 300 K", "program": "The DFT code and BoltzTraP2 26.3.1", "known_error": "In our tests against HSE06 with spin–orbit coupling, r²SCAN's mean masses were 8% off for the electrons of 12 semiconductors and 13% off for the holes of nine, which were mostly too light."}, "notes": ["A carrier's mass is the harmonic mean over directions.", "The distance to the next band is the least at one k-point, among the states within 0.1 eV of the edge.", "Spin–orbit coupling on its heavy atoms can change the masses markedly.", "Coordinates of k are in the reciprocal axes of the conventional cell.", "The remaining notes are on the crystal's structure and ground state.", "The gap in r²SCAN+rVV10 is typically 20 to 30% too narrow, by our tests."], "structure": {"cell": {"a": 6.958, "b": 5.684, "c": 7.209, "beta": 107.03}, "sites": [["Rb", "2e", 0, 0.2887, 0.25], ["Hg", "2f", 0.5, 0.985, 0.25], ["Au", "2b", 0.5, 0.5, 0], ["S", "4g", 0.2682, 0.1987, 0.9398]], "relaxed_in": "r²SCAN+rVV10", "starting_structure": "a calculated one from the Alexandria database"}, "values": {"electron_mass_mₑ": 0.59, "electron_masses_by_direction_mₑ": {"at 9° from the normal to the bc plane": 0.38, "at 9° from c": 0.49, "along b": 2.8}, "electron_density_of_states_mass_mₑ": 0.96, "effective_density_of_conduction_states_at_300_K_per_cm3": 2.4e+19, "conduction_bottom_at": "near k = (0, 0.07, 0)", "distance_to_the_next_conduction_band_eV": 0.21, "hole_mass_mₑ": 0.84, "hole_masses_by_direction_mₑ": {"along b": 0.66, "at 4° from the normal to the bc plane": 0.76, "at 4° from c": 1.4}, "hole_density_of_states_mass_mₑ": 0.84, "effective_density_of_valence_states_at_300_K_per_cm3": 1.9e+19, "valence_top_at": "zone-boundary point k = (0.5, 0.5, 0)", "distance_to_the_next_valence_band_eV": 0.55}, "ground_state": {"method": "r²SCAN+rVV10", "program": "dft", "energy_above_hull_meV_per_atom": 20, "magnetic_order": "none"}, "run_times": {"this_property": ["r²SCAN+rVV10 single point with band energies, 6 runs (10 atoms, 36 k-points): from 9 s (bands at 132 k-points) to 19 s (bands at 260 k-points) on 16 vCPUs, summing to 79 s.", "r²SCAN+rVV10 single point with band energies (10 atoms, 36 k-points, bands at 1 k-point): 10 s on 4 vCPUs (Intel Xeon).", "BoltzTraP2, band interpolation and Boltzmann transport (10 atoms, 4 bands, 695 irreducible k-points): 33 s on 4 vCPUs (AMD EPYC).", "Together these used 24 vCPU-minutes."]}}